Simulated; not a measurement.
{"formula": "GdPt2Si", "space_group": "Pnma", "property": "orbital make-up of the electronic states", "method": {"name": "r²SCAN, with Löwdin's projections of the states", "program": "our DFT code", "known_error": "In our tests on 61 crystals, our DFT code and VASP agreed within 0.05 eV on a centre and 1 point on a share nine times in ten, but another choice of orbitals often changes a share by 10 to 60% of itself, and typically moves a centre by 0.1 eV, or by 0.3 for an early metal's d and 0.7 for a metal's p."}, "notes": ["Our DFT code projects the states on free atoms' orbitals, made orthogonal by Löwdin's method, and our own script averages over energy, so counts and shares are approximate.", "A shell's centre is the mean energy of the middle 80% of its filled states, over all its element's atoms, and its marks are the means around their 10% and 90% points. Its count includes its share of the bonds, so a formally empty shell has one too.", "r²SCAN puts Gd's filled 4f states about 3 eV too high, and its empty ones too low.", "Energies are from the Fermi level, and states are counted down to −12 eV, or −17 for Gd 5d and Si 3p. A shell may have gaps between its marks, so its centre is a mean and needn't be a level. Weight in a distant band can pull a mark far out, and the centre too.", "Densities of states are of both spins, and are converged to about 5%, except beside narrow peaks and in dips. Those at the Fermi level are averaged over about 0.1 eV, so beside a steep edge they take in its tail.", "The rest of the states lies in shells that aren't named, such as most elements' outer s, or in no orbital, as between the atoms. Most metals' empty p shells aren't projected on, so their neighbours' counts and shares take in part of that weight.", "The d shell of Gd is wide enough to take in part of the neighbours' states, so its weight in the filled states and at the Fermi level can be too high.", "These states are calculated without spin–orbit coupling, which would split Gd 4f and Pt 5d.", "The remaining notes are on the crystal's structure and ground state.", "r²SCAN can choose the wrong magnetic order in a metal."], "caution": "The crystal's structure or ground state is in some doubt; see the notes after the results.", "structure": {"cell": {"a": 7.387, "b": 6.91, "c": 5.561}, "sites": [["Gd", "4c", 0.0271, 0.25, 0.1383], ["Pt", "8d", 0.1786, 0.0512, 0.5911], ["Si", "4c", 0.377, 0.25, 0.861]], "relaxed_in": "r²SCAN", "starting_structure": "a calculated one from the Materials Project"}, "values": {"filled_shells": {"Gd 5d": {"electrons_per_atom": 2.2, "centre_eV": -3.35, "lower_mark_eV": -7.5, "upper_mark_eV": -0.6}, "Gd 4f": {"electrons_per_atom": 7.1, "centre_eV": -5.21, "lower_mark_eV": -5.4, "upper_mark_eV": -4.9}, "Pt 5d": {"electrons_per_atom": 9.0, "centre_eV": -3.89, "lower_mark_eV": -5.9, "upper_mark_eV": -2.0}, "Si 3p": {"electrons_per_atom": 2.9, "centre_eV": -4.36, "lower_mark_eV": -7.0, "upper_mark_eV": -1.0}}, "states_at_the_fermi_level_per_eV_per_atom": 0.36, "mean_states_per_eV_per_atom_in_ranges_from_the_fermi_level": {"−1.5 to 0 eV": 0.39, "−0.3 to 0 eV": 0.31, "0 to 0.3 eV": 0.39, "0 to 1.5 eV": 0.41}, "shares_at_the_fermi_level_percent": {"Gd 5d": 33, "Pt 5d": 24, "Si 3p": 19, "Gd 4f": 2, "the rest": 23}, "states_at_the_fermi_level_per_eV_per_atom_of_its_element": {"Gd 5d": 0.47, "Gd 4f": 0.022, "Pt 5d": 0.17, "Si 3p": 0.27}}, "ground_state": {"method": "r²SCAN", "program": "our DFT code", "energy_above_hull_meV_per_atom": 3, "magnetic_order": "ferromagnetic", "kind_of_order_is_decided_in_this_method": false}, "notes_on_the_results": {"notes": ["Within 1.5 eV of the Fermi level the density of states, per eV and atom and averaged over about 0.1 eV, is highest (0.72) at the upper end of that range. Within 1.5 eV of the Fermi level it is lowest (0.29) at −0.20 eV.", "The remaining notes are on the crystal's structure and ground state.", "The magnetic order is undecided, since the lowest states are too close to rank with confidence."]}, "run_times": {"this_property": ["Our DFT code, r²SCAN single point with density of states (16 atoms, 175 k-points, 1,080-point k-mesh for the density of states, spin-polarised): 2.2 min on 16 vCPUs (AMD EPYC)."]}}